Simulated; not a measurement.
{"formula": "CuCr4Se8", "space_group": "F-43m", "property": "band gap", "method": {"name": "HSE06, without phonons or spin–orbit coupling", "program": "dft", "known_error": "In our tests HSE06 left no gap in two magnets that are measured to have one of about 1 eV or more."}, "notes": ["The calculation keeps the crystal's symmetry, so it could miss a gap that needs orbitals or charges to order, or atoms to pair.", "The remaining notes are on the crystal's structure and ground state.", "Without a U, r²SCAN can turn an insulating sulfide or selenide with moments into a metal, as r²SCAN did GaV₄S₈ in our tests, though most such metals had no gap in HSE06 either.", "r²SCAN can give a metal moments that are too large, or that the real one lacks, and can choose the wrong order."], "structure": {"cell": {"a": 10.24}, "sites": [["Cu", "4a", 0, 0, 0], ["Cr", "16e", 0.3808, 0.3808, 0.3808], ["Se", "16e", 0.1325, 0.1325, 0.1325], ["Se", "16e", 0.6226, 0.6226, 0.6226]], "relaxed_in": "r²SCAN", "starting_structure": "a guess, made by putting other elements into a known structure and scaling its cell"}, "values": {"band_gap_eV": 0.0}, "ground_state": {"method": "r²SCAN", "program": "dft", "energy_above_hull_meV_per_atom": 22, "band_gap_eV": 0.0, "magnetic_order": "ferromagnetic"}, "notes_on_the_results": {"notes": ["Neither spin has a gap at the Fermi level in HSE06."]}, "run_times": {"this_property": ["HSE06 single point with band energies (13 atoms, 4×4×4 k-mesh, bands at 2 k-points, spin-polarised): 2.0 min on 16 vCPUs (AMD EPYC).", "HSE06 single point with band energies (13 atoms, 4×4×4 k-mesh, bands at 2 k-points, spin-polarised): 2.3 min on 32 vCPUs (Intel Xeon).", "PBEsol+U single point, 6 runs (13 atoms, 2×2×2 k-mesh, spin-polarised): 4 to 9 s each on 4 vCPUs (AMD EPYC), summing to 44 s.", "PBEsol+U search for the lowest filling of the orbitals (13 atoms, 2×2×2 k-mesh, spin-polarised, light settings): 7 s on 4 vCPUs (AMD EPYC).", "Together these used 1.8 vCPU-hours."]}}